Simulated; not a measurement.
{"formula": "La2NiIr3Sb4", "space_group": "P-4m2", "property": "relaxed structure and formation energy", "method": {"name": "r²SCAN", "program": "our DFT code", "known_error": "On compounds other than oxides and halides in our tests, it missed measured formation enthalpies by 0.06 eV per atom and volumes by 1.6% on average. Its competing phases and elements may have used any of our builds. Put on one zero, their energies agreed within 0.13 meV per atom in nine of ten, but about one magnetic run in fifty ended in another state."}, "notes": ["A learned potential took the relaxation's first steps, and DFT finished it. No distortion of lower symmetry was looked for, except any that an order of spins or orbitals brings, so the crystal may be unstable against one.", "The values with spin–orbit coupling rest on a further run, with no atom moved. All the others leave it out. In our tests on six compounds, our DFT code and VASP differed by 0.01 eV per atom on average in the coupling's effect on the formation energy.", "The hull is built from a list of measured and predicted phases of these elements, in the same method. Most of those were relaxed by a learned potential and then loosely by DFT, which in a few left the potential's cell as it was.", "In our tests the cohesive energies of 22 transition metals missed by 0.4 eV per atom on average, and a compound carries its elements' errors in proportion.", "The states at the Fermi level are averaged over about 0.1 eV.", "A label such as Ir1 counts that element's sites, in the structure's order.", "The formation energy is relative to double hcp La, ferromagnetic fcc Ni, fcc Ir and rhombohedral Sb.", "Our list of phases has no other structure of this formula, so none was compared."], "structure": {"cell": {"a": 4.593, "c": 10.29}, "sites": [["La", "2g", 0, 0.5, 0.2435], ["Ni", "1a", 0, 0, 0], ["Ir", "1b", 0.5, 0.5, 0], ["Ir", "2g", 0, 0.5, 0.6214], ["Sb", "1c", 0.5, 0.5, 0.5], ["Sb", "1d", 0, 0, 0.5], ["Sb", "2g", 0, 0.5, 0.8753]], "relaxed_in": "r²SCAN", "before_relaxation": {"source": "a calculated one from the Alexandria database", "space_group": "P-4m2", "cell": {"a": 4.608, "c": 10.388}, "sites": [["La", "2g", 0, 0.5, 0.2411], ["Ni", "1a", 0, 0, 0], ["Ir", "1b", 0.5, 0.5, 0], ["Ir", "2g", 0, 0.5, 0.6233], ["Sb", "1c", 0.5, 0.5, 0.5], ["Sb", "1d", 0, 0, 0.5], ["Sb", "2g", 0, 0.5, 0.8744]]}}, "values": {"formation_energy_eV_per_atom": -0.748, "energy_above_hull_meV_per_atom": 26, "cohesive_energy_eV_per_atom": 5.15, "band_gap_eV": 0.0, "states_at_fermi_level_per_eV_per_atom": 0.64, "unenhanced_sommerfeld_coefficient_mJ_per_K2_per_mol_of_atoms": 1.52, "density_g_per_cm3": 10.71, "volume_Å3_per_atom": 21.7, "magnetic_order": "none", "formation_energy_with_spin_orbit_eV_per_atom": -0.734, "band_gap_with_spin_orbit_eV": 0.0, "states_at_fermi_level_with_spin_orbit_per_eV_per_atom": 0.67, "dimensions_of_bonding": 3, "is_polar": false, "nearest_neighbours_Å": {"Ir–Sb": 2.61, "Ni–Sb": 2.63, "La–Ni": 3.4}, "neighbours": {"La": "2 Ni at 3.40 Å, 6 Ir (2 at 3.40 and 4 at 3.53 Å) and 8 Sb (4 at 3.47 and 4 at 3.50 Å) [1 more Sb at 3.79 Å]", "Ni": "4 Sb at 2.63 Å, 4 Ir at 3.25 Å and 4 La at 3.40 Å", "Ir1": "4 Sb at 2.63 Å, 4 Ni at 3.25 Å and 4 La at 3.40 Å", "Ir2": "5 Sb at 2.61 Å and 4 La at 3.53 Å", "Sb1 and Sb2": "4 Ir at 2.61 Å, 4 Sb at 3.25 Å and 4 La at 3.50 Å", "Sb3": "3 Ir (1 at 2.61 and 2 at 2.63 Å), 2 Ni at 2.63 Å and 4 La at 3.47 Å [1 more La at 3.79 Å]"}, "lowest_mixture_of_other_formulas": [{"formula": "La2Ir3Sb4", "space_group": "Pnma", "share_of_atoms": 0.9, "formation_energy_eV_per_atom": -0.86, "structure_is_from": "the Materials Project"}, {"formula": "Ni", "share_of_atoms": 0.1}], "energy_above_that_mixture_meV_per_atom": 26}, "notes_on_the_results": {"notes": ["No lower state came from starting with parallel or opposed spins. The first, coarse run had moments, which died in the relaxation."]}, "run_times": {"relaxation_and_ground_state": ["The learned potential PET-OMat, first guess at the structure, which DFT may not use (10 atoms): 7 s on 4 vCPUs (Intel Xeon).", "Our DFT code, r²SCAN single point, 8 runs: from 14 s (10 atoms, 144 k-points, light settings) to 59 s (20 atoms, 72 k-points, spin-polarised, light settings) on 4 vCPUs (AMD EPYC), summing to 4.5 min.", "Our DFT code, r²SCAN single point (20 atoms, 72 k-points, spin-polarised, light settings): 32 s on 16 vCPUs (AMD EPYC).", "Our DFT code, r²SCAN relaxation, 3 runs (10 atoms): from 20 s (432 k-points, 4 steps) to 31 s (192 k-points, spin-polarised, 5 steps) on 16 vCPUs (AMD EPYC), summing to 79 s.", "Our DFT code, r²SCAN single point with band energies (10 atoms, 196 k-points, bands at 121 k-points): 22 s on 16 vCPUs (AMD EPYC).", "Our DFT code, r²SCAN single point with density of states (10 atoms, 147 k-points, 1,176-point k-mesh for the density of states): 14 s on 16 vCPUs (AMD EPYC).", "Our DFT code, r²SCAN+SOC single point with density of states (10 atoms, 147 k-points, 1,176-point k-mesh for the density of states): 40 s on 16 vCPUs (AMD EPYC).", "Together these used 68 vCPU-minutes."]}}